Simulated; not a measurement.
{"formula": "SrGa12O19", "space_group": "P6_3/mmc", "property": "band gap", "method": {"name": "HSE06, without phonons or spin–orbit coupling, but for the values that name the coupling", "program": "dft", "known_error": "In our tests on 31 oxides and halides of Zn, Cd, Ga, In, Ge, Sn or Sb, HSE06's gap was nearly always narrower than the measured one, by 0.55 eV on average."}, "structure": {"cell": {"a": 5.799, "c": 22.78}, "sites": [["Sr", "2c", "1/3", "2/3", 0.25], ["Ga", "2a", 0, 0, 0], ["Ga", "2b", 0, 0, 0.25], ["Ga", "4f", "1/3", "2/3", 0.5273], ["Ga", "4f", "1/3", "2/3", 0.69], ["Ga", "12k", 0.1681, 0.3362, 0.1095], ["O", "4e", 0, 0, 0.1501], ["O", "4f", "1/3", "2/3", 0.0553], ["O", "6h", 0.8177, 0.6354, 0.25], ["O", "12k", 0.1554, 0.3108, 0.5526], ["O", "12k", 0.4955, 0.991, 0.1502]], "relaxed_in": "r²SCAN", "starting_structure": "a calculated one from the Materials Cloud three-dimensional crystals database, as copied in the data set Massive Atomic Diversity"}, "values": {"band_gap_eV": 3.99, "gap_type": "direct", "valence_top_at": "Γ", "conduction_bottom_at": "Γ", "least_direct_gap_eV": 3.99, "band_gap_with_spin_orbit_eV": 4.0}, "ground_state": {"method": "r²SCAN", "program": "dft", "energy_above_hull_meV_per_atom": 0, "band_gap_eV": 2.89, "magnetic_order": "none"}, "notes_on_the_results": {"notes": ["The gap with spin–orbit coupling is HSE06's, plus the 0.01 eV that the coupling adds to the gap in r²SCAN on this structure."]}, "run_times": {"this_property": ["HSE06 single point with band energies (64 atoms, 16 k-points, bands at 1 k-point): 3.3 min on 32 vCPUs (Intel Xeon).", "r²SCAN+SOC single point with band energies (64 atoms, 16 k-points, with a search for the band edges): 52 min on 16 vCPUs (Intel Xeon).", "Together these used 16 vCPU-hours.", "Of these, the runs added for a study of the band edges with spin–orbit coupling used 14 vCPU-hours."]}}